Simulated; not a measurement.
{"formula": "K2LiScBr6", "space_group": "Fm-3m", "property": "effective masses", "method": {"name": "r²SCAN+rVV10 without spin–orbit coupling or phonons, as the bare bands' conductivity masses, averaged over each edge's carriers at 300 K", "program": "The DFT code and BoltzTraP2 26.3.1", "known_error": "In our tests against HSE06 with spin–orbit coupling, r²SCAN's mean masses were 8% off for the electrons of 12 semiconductors and 13% off for the holes of nine, which were mostly too light."}, "notes": ["The distance to the next band is the least at one k-point, among the states within 0.1 eV of the edge.", "Spin–orbit coupling splits a degenerate valence top, and in our tests on nine cubic crystals made the holes' density-of-states mass 1.8 times lighter.", "The remaining notes are on the crystal's structure and ground state.", "The gap of a halide in r²SCAN+rVV10 is typically 25 to 35% too narrow, by our tests."], "structure": {"cell": {"a": 10.553}, "sites": [["K", "8c", 0.25, 0.25, 0.25], ["Li", "4a", 0, 0, 0], ["Sc", "4b", 0.5, 0.5, 0.5], ["Br", "24e", 0.2514, 0, 0]], "relaxed_in": "r²SCAN+rVV10", "starting_structure": "a calculated one from the Alexandria database"}, "values": {"electron_mass_mₑ": 2.9, "electron_density_of_states_mass_mₑ": 9.3, "effective_density_of_conduction_states_at_300_K_per_cm3": 7.1e+20, "conduction_bottom_at": "Γ", "distance_to_the_next_conduction_band_eV": 0.0, "hole_mass_mₑ": 1.4, "hole_density_of_states_mass_mₑ": 5.9, "effective_density_of_valence_states_at_300_K_per_cm3": 3.6e+20, "valence_top_at": "Γ", "distance_to_the_next_valence_band_eV": 0.0}, "ground_state": {"method": "r²SCAN+rVV10", "program": "dft", "energy_above_hull_meV_per_atom": 28, "magnetic_order": "none"}, "notes_on_the_results": {"notes": ["Three bands meet at the conduction bottom, to within 5 meV.", "Three bands meet at the valence top, to within 5 meV.", "The remaining notes are on the crystal's structure and ground state.", "The crystal lies 28 meV per atom above another structure of this formula, one from OQMD in space group P2_1/c."]}, "run_times": {"this_property": ["r²SCAN+rVV10 single point with band energies, 2 runs (10 atoms, 3×3×3 k-mesh): 11 s (bands at 16 k-points) and 13 s (bands at 2 k-points) on 4 vCPUs (Intel Xeon).", "r²SCAN+rVV10 single point with band energies, 4 runs (10 atoms, 3×3×3 k-mesh): from 5 s (bands at 161 k-points) to 31 s (bands at 320 k-points) on 16 vCPUs, summing to 57 s.", "BoltzTraP2, band interpolation and Boltzmann transport (10 atoms, 9 bands, 233 irreducible k-points): 7 s on 4 vCPUs (AMD EPYC).", "Together these used 17 vCPU-minutes."]}}